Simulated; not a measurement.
{"formula": "C7H17NO7S", "space_group": "P-1", "property": "electric field gradients and quadrupole couplings", "method": {"name": "r²SCAN+rVV10", "program": "dft", "known_error": "In our tests on 74 crystals, 83 quadrupole couplings of various elements lay typically 10% from the measured ones, and within 25% four times in five, though small ones can be far off."}, "notes": ["The gradients are for atoms at rest. Vzz is the tensor's principal value of largest size. A coupling is the size of eQVzz/h, for the isotope's tabulated quadrupole moment Q (Stone, IAEA, INDC(NDS)-0833, 2021). A site's number counts its element's sites in the structure's order.", "Our tests had no ²H, and no ¹⁴N in a molecule. Where water or a CH₃, NH₃ or NH₄ group turns, a measured coupling is an average, and can be far smaller.", "The remaining notes are on the crystal's structure and ground state.", "In a crystal of molecules, the gap in r²SCAN+rVV10 was typically 35 to 45% narrower than by G₀W₀ in our tests."], "caution": "Some of these results are doubtful; see the notes after them.", "values": {"sites": {"C1": {"Vzz_1e21_V_per_m2": 3.6, "asymmetry": 0.45}, "C2": {"Vzz_1e21_V_per_m2": 3.79, "asymmetry": 0.15}, "C3": {"Vzz_1e21_V_per_m2": 3.46, "asymmetry": 0.47}, "C4": {"Vzz_1e21_V_per_m2": 3.19, "asymmetry": 0.42}, "C5": {"Vzz_1e21_V_per_m2": 3.89, "asymmetry": 0.23}, "C6": {"Vzz_1e21_V_per_m2": 1.83, "asymmetry": 0.56}, "C7": {"Vzz_1e21_V_per_m2": 3.67, "asymmetry": 0.37}, "H1": {"Vzz_1e21_V_per_m2": 2.48, "asymmetry": 0.04, "isotope": "2H", "quadrupole_coupling_size_MHz": 0.171, "highest_NQR_line_MHz": 0.13}, "H2": {"Vzz_1e21_V_per_m2": 3.38, "asymmetry": 0.17, "isotope": "2H", "quadrupole_coupling_size_MHz": 0.233, "highest_NQR_line_MHz": 0.185}, "H3": {"Vzz_1e21_V_per_m2": 2.39, "asymmetry": 0.09, "isotope": "2H", "quadrupole_coupling_size_MHz": 0.165, "highest_NQR_line_MHz": 0.128}, "H4": {"Vzz_1e21_V_per_m2": 2.64, "asymmetry": 0.03, "isotope": "2H", "quadrupole_coupling_size_MHz": 0.182, "highest_NQR_line_MHz": 0.138}, "H5": {"Vzz_1e21_V_per_m2": 2.58, "asymmetry": 0.08, "isotope": "2H", "quadrupole_coupling_size_MHz": 0.178, "highest_NQR_line_MHz": 0.138}, "H6": {"Vzz_1e21_V_per_m2": 3.03, "asymmetry": 0.18, "isotope": "2H", "quadrupole_coupling_size_MHz": 0.209, "highest_NQR_line_MHz": 0.166}, "H7": {"Vzz_1e21_V_per_m2": 2.59, "asymmetry": 0.1, "isotope": "2H", "quadrupole_coupling_size_MHz": 0.179, "highest_NQR_line_MHz": 0.139}, "H8": {"Vzz_1e21_V_per_m2": 2.59, "asymmetry": 0.06, "isotope": "2H", "quadrupole_coupling_size_MHz": 0.179, "highest_NQR_line_MHz": 0.137}, "H9": {"Vzz_1e21_V_per_m2": 2.66, "asymmetry": 0.05, "isotope": "2H", "quadrupole_coupling_size_MHz": 0.184, "highest_NQR_line_MHz": 0.14}, "H10": {"Vzz_1e21_V_per_m2": 2.55, "asymmetry": 0.07, "isotope": "2H", "quadrupole_coupling_size_MHz": 0.176, "highest_NQR_line_MHz": 0.135}, "H11": {"Vzz_1e21_V_per_m2": 3.6, "asymmetry": 0.19, "isotope": "2H", "quadrupole_coupling_size_MHz": 0.248, "highest_NQR_line_MHz": 0.198}, "H12": {"Vzz_1e21_V_per_m2": 2.59, "asymmetry": 0.04, "isotope": "2H", "quadrupole_coupling_size_MHz": 0.179, "highest_NQR_line_MHz": 0.136}, "H13": {"Vzz_1e21_V_per_m2": 2.58, "asymmetry": 0.04, "isotope": "2H", "quadrupole_coupling_size_MHz": 0.178, "highest_NQR_line_MHz": 0.135}, "H14": {"Vzz_1e21_V_per_m2": 3.16, "asymmetry": 0.18, "isotope": "2H", "quadrupole_coupling_size_MHz": 0.218, "highest_NQR_line_MHz": 0.173}, "H15": {"Vzz_1e21_V_per_m2": 2.71, "asymmetry": 0.09, "isotope": "2H", "quadrupole_coupling_size_MHz": 0.187, "highest_NQR_line_MHz": 0.144}, "H16": {"Vzz_1e21_V_per_m2": 2.68, "asymmetry": 0.06, "isotope": "2H", "quadrupole_coupling_size_MHz": 0.185, "highest_NQR_line_MHz": 0.142}, "H17": {"Vzz_1e21_V_per_m2": 2.68, "asymmetry": 0.08, "isotope": "2H", "quadrupole_coupling_size_MHz": 0.185, "highest_NQR_line_MHz": 0.142}, "O1": {"Vzz_1e21_V_per_m2": -16.9, "asymmetry": 0.94, "isotope": "17O", "quadrupole_coupling_size_MHz": 10.4, "highest_NQR_line_MHz": 2.79}, "O2": {"Vzz_1e21_V_per_m2": 15.8, "asymmetry": 0.97, "isotope": "17O", "quadrupole_coupling_size_MHz": 9.81, "highest_NQR_line_MHz": 2.61}, "O3": {"Vzz_1e21_V_per_m2": -17.0, "asymmetry": 0.9, "isotope": "17O", "quadrupole_coupling_size_MHz": 10.5, "highest_NQR_line_MHz": 2.82}, "O4": {"Vzz_1e21_V_per_m2": -16.3, "asymmetry": 0.94, "isotope": "17O", "quadrupole_coupling_size_MHz": 10.1, "highest_NQR_line_MHz": 2.7}, "O5": {"Vzz_1e21_V_per_m2": 12.3, "asymmetry": 0.16, "isotope": "17O", "quadrupole_coupling_size_MHz": 7.63, "highest_NQR_line_MHz": 2.28}, "O6": {"Vzz_1e21_V_per_m2": 11.8, "asymmetry": 0.12, "isotope": "17O", "quadrupole_coupling_size_MHz": 7.3, "highest_NQR_line_MHz": 2.18}, "O7": {"Vzz_1e21_V_per_m2": 12.5, "asymmetry": 0.06, "isotope": "17O", "quadrupole_coupling_size_MHz": 7.75, "highest_NQR_line_MHz": 2.32}, "N": {"Vzz_1e21_V_per_m2": 2.41, "asymmetry": 0.83, "Vzz_axis": "at 88° to the line to its nearest atom, an H", "isotope": "14N", "quadrupole_coupling_size_MHz": 1.19, "highest_NQR_line_MHz": 1.14}, "S": {"Vzz_1e21_V_per_m2": 2.28, "asymmetry": 1.0, "isotope": "33S", "quadrupole_coupling_size_MHz": 3.83, "highest_NQR_line_MHz": 2.21}}}, "structure": {"cell": {"a": 6.634, "b": 8.659, "c": 9.322, "alpha": 94.77, "beta": 105.07, "gamma": 91.95}, "sites": [["C", "2i", 0.0635, 0.3123, 0.1122], ["C", "2i", 0.1374, 0.7429, 0.8499], ["C", "2i", 0.1721, 0.7321, 0.443], ["C", "2i", 0.1921, 0.9143, 0.8994], ["C", "2i", 0.2413, 0.7832, 0.6095], ["C", "2i", 0.3111, 0.8044, 0.3565], ["C", "2i", 0.3218, 0.6483, 0.9182], ["H", "2i", 0.0161, 0.773, 0.3968], ["H", "2i", 0.0447, 0.1048, 0.8689], ["H", "2i", 0.0573, 0.232, 0.3609], ["H", "2i", 0.0542, 0.6015, 0.6487], ["H", "2i", 0.1013, 0.4347, 0.1536], ["H", "2i", 0.1281, 0.3637, 0.9257], ["H", "2i", 0.191, 0.2439, 0.1693], ["H", "2i", 0.2203, 0.931, 0.021], ["H", "2i", 0.2434, 0.7702, 0.238], ["H", "2i", 0.2496, 0.9095, 0.6295], ["H", "2i", 0.2774, 0.5229, 0.4698], ["H", "2i", 0.3175, 0.9311, 0.3746], ["H", "2i", 0.3366, 0.9509, 0.8718], ["H", "2i", 0.3399, 0.4594, 0.7872], ["H", "2i", 0.3503, 0.665, 0.0393], ["H", "2i", 0.3934, 0.74, 0.6599], ["H", "2i", 0.4644, 0.691, 0.8924], ["O", "2i", 0.0223, 0.9965, 0.826], ["O", "2i", 0.0319, 0.2909, 0.9553], ["O", "2i", 0.1491, 0.5677, 0.4167], ["O", "2i", 0.2813, 0.4882, 0.8719], ["O", "2i", 0.3224, 0.1971, 0.4514], ["O", "2i", 0.3398, 0.1748, 0.715], ["O", "2i", 0.4333, 0.4214, 0.6349], ["N", "2i", 0.0848, 0.7191, 0.6816], ["S", "2i", 0.4261, 0.2494, 0.6082]], "relaxed_in": "r²SCAN+rVV10", "starting_structure": "a measured one from the Crystallography Open Database"}, "ground_state": {"method": "r²SCAN+rVV10", "program": "dft", "energy_above_hull_meV_per_atom": 171, "magnetic_order": "none"}, "notes_on_the_results": {"notes": ["By Löwdin's projections, N's p orbital along the axis of Vzz holds 1.22 electrons, and the two across it 1.37 each on average. These counts move charge from anions to cations, so they compare only between sites with like neighbours, and to about 0.03 electron. In our tests an imbalance of under 0.2 electron followed the gradient poorly.", "Where the asymmetry is near 1, Vzz's sign and axis say little."]}, "run_times": {"this_property": ["r²SCAN+rVV10 single point with electric field gradients (66 atoms, 84 k-points): 24 s on 16 vCPUs (AMD EPYC).", "r²SCAN+rVV10 single point (66 atoms, 84 k-points): 45 s on 16 vCPUs (Intel Xeon).", "Together these used 18 vCPU-minutes."]}}